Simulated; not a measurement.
{"formula": "CuCrAsO6", "space_group": "P4_2nm", "property": "Bader charges", "method": {"name": "r²SCAN+U (U = 3 eV on Cu and 1 eV on Cr), with Bader's analysis of the density", "program": "our DFT code", "known_error": "In our tests on over 100 crystals, our DFT code's and VASP's mean charges of an element differed by 0.01 e in the median, and by about 0.3 e at most, in perchlorates, where our DFT code's match a calculation with all the electrons."}, "notes": ["A Bader charge is not an oxidation state: in a salt it's usually smaller, and in an alloy it also counts how the atoms share the space.", "Our own script averages the atoms' charges, and gives any maximum of the density on a bond between two like atoms of a non-metal or metalloid to those atoms.", "The remaining notes are on the crystal's structure and ground state.", "In our tests on ten oxides and oxychlorides of divalent Cu, the gap in r²SCAN with a U missed measured ones by 0.4 eV on average, and was from 1.0 too narrow to 0.4 too wide.", "r²SCAN+U can choose the wrong magnetic order, or give one to a crystal that really has none."], "values": {"mean_charges_e": {"Cu": 1.51, "Cr": 2.13, "As": 2.92, "O": -1.09}, "mean_basin_volumes_Å3": {"Cu": 7.5, "Cr": 6.7, "As": 5.8, "O": 10.7}}, "structure": {"cell": {"a": 4.401, "c": 8.712}, "sites": [["Cu", "2a", 0, 0, 0], ["Cr", "2a", 0, 0, 0.3314], ["As", "2a", 0, 0, 0.6648], ["O", "4c", 0.1877, 0.1877, 0.5038], ["O", "4c", 0.1971, 0.1971, 0.8228], ["O", "4c", 0.2068, 0.2068, 0.1708]], "relaxed_in": "r²SCAN+U (U = 3 eV on Cu and 1 eV on Cr)", "starting_structure": "a calculated one from the Alexandria database"}, "ground_state": {"method": "r²SCAN+U", "program": "our DFT code", "energy_above_hull_meV_per_atom": 96, "magnetic_order": "ferrimagnetic"}, "run_times": {"this_property": ["Our DFT code, r²SCAN+U single point with Bader charges (18 atoms, 288 k-points, spin-polarised): 43 s on 16 vCPUs (AMD EPYC)."]}}